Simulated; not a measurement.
{"formula": "La2AlSi2", "space_group": "P4/mbm", "property": "relaxed structure and formation energy", "method": {"name": "r²SCAN", "program": "dft", "known_error": "On alloys and other crystals with few anions or none in our tests, it missed measured formation enthalpies by 0.05 eV per atom and volumes by 1.5% on average. Its competing phases and elements may have used any of our builds. Put on one zero, their energies agreed within 0.13 meV per atom in nine of ten, but about one magnetic run in fifty ended in another state."}, "notes": ["A learned potential took the relaxation's first steps, and DFT finished it. No distortion of lower symmetry was looked for, except any that an order of spins or orbitals brings, so the crystal may be unstable against one.", "The hull is built from a list of measured and predicted phases of these elements, in the same method. Most of those were relaxed by a learned potential and then loosely by DFT, which in a few left the potential's cell as it was.", "The states at the Fermi level are averaged over about 0.1 eV.", "The formation energy is relative to double hcp La, fcc Al and diamond Si."], "structure": {"cell": {"a": 7.147, "c": 4.644}, "sites": [["La", "4g", 0.1797, 0.6797, 0], ["Al", "2b", 0, 0, 0.5], ["Si", "4h", 0.3814, 0.8814, 0.5]], "relaxed_in": "r²SCAN", "before_relaxation": {"source": "a calculated one from the Alexandria database", "space_group": "P4/mbm", "cell": {"a": 7.125, "c": 4.633}, "sites": [["La", "4g", 0.1794, 0.6794, 0], ["Al", "2b", 0, 0, 0.5], ["Si", "4h", 0.3803, 0.8803, 0.5]]}}, "values": {"formation_energy_eV_per_atom": -0.679, "energy_above_hull_meV_per_atom": 91, "cohesive_energy_eV_per_atom": 4.84, "band_gap_eV": 0.0, "states_at_fermi_level_per_eV_per_atom": 0.44, "unenhanced_sommerfeld_coefficient_mJ_per_K2_per_mol_of_atoms": 1.03, "density_g_per_cm3": 5.05, "volume_Å3_per_atom": 23.72, "magnetic_order": "none", "dimensions_of_bonding": 3, "is_polar": false, "nearest_neighbours_Å": {"Si–Si": 2.4, "Al–Si": 2.85, "La–Si": 3.09}, "neighbours": {"La": "6 Si (2 at 3.09 and 4 at 3.18 Å), 4 Al at 3.50 Å and 5 La (1 at 3.63 and 4 at 3.71 Å)", "Al": "4 Si at 2.85 Å and 8 La at 3.50 Å", "Si": "1 Si at 2.40 Å, 2 Al at 2.85 Å and 6 La (2 at 3.09 and 4 at 3.18 Å)"}, "lowest_mixture_of_other_formulas": [{"formula": "LaAlSi", "space_group": "I4_1md", "share_of_atoms": 0.6, "formation_energy_eV_per_atom": -0.745, "structure_is_from": "the Materials Project"}, {"formula": "LaSi", "space_group": "Cmcm", "share_of_atoms": 0.4, "formation_energy_eV_per_atom": -0.809, "structure_is_from": "the Materials Project"}], "energy_above_that_mixture_meV_per_atom": 91}, "notes_on_the_results": {"notes": ["Another structure of this formula, one built by analogy with a form of Y₂AlSi₂, in space group Immm, lies 3 meV per atom below the crystal, which counts as a tie, and has nearly the same volume.", "No lower state came from starting with parallel spins."]}, "run_times": {"relaxation_and_ground_state": ["The learned potential PET-MAD, first guess at the structure, which DFT may not use (10 atoms): 10 s on 4 vCPUs (Intel Xeon).", "r²SCAN single point, 5 runs (10 atoms): from 7 s (128 k-points, light settings) to 15 s (350 k-points) on 4 vCPUs (AMD EPYC), summing to 59 s.", "r²SCAN relaxation (10 atoms, 160 k-points, 6 steps): 12 s on 16 vCPUs (AMD EPYC).", "r²SCAN single point with band energies (10 atoms, 180 k-points, bands at 118 k-points): 7 s on 16 vCPUs (AMD EPYC).", "Together these used 9.7 vCPU-minutes."]}}